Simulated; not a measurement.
{"formula": "RuSi", "space_group": "C2/m", "property": "Bader charges", "method": {"name": "r²SCAN, with Bader's analysis of the density", "program": "our DFT code", "known_error": "In our tests on over 100 crystals, our DFT code's and VASP's mean charges of an element differed by 0.01 e in the median, and by about 0.3 e at most, in perchlorates, where our DFT code's match a calculation with all the electrons."}, "notes": ["A Bader charge is not an oxidation state: in a salt it's usually smaller, and in an alloy it also counts how the atoms share the space.", "Our own script averages the atoms' charges, and gives any maximum of the density on a bond between two like atoms of a non-metal or metalloid to those atoms.", "Electrons between the atoms, as in an electride, count as an atom's unless the density has a maximum there."], "values": {"mean_charges_e": {"Ru": -0.7, "Si": 0.7}, "mean_basin_volumes_Å3": {"Ru": 15.3, "Si": 10.1}}, "structure": {"cell": {"a": 8.761, "b": 2.862, "c": 4.217, "beta": 106.31}, "sites": [["Ru", "4i", 0.1184, 0, 0.2984], ["Si", "4i", 0.3755, 0, 0.1868]], "relaxed_in": "r²SCAN", "starting_structure": "a calculated one from the Alexandria database"}, "ground_state": {"method": "r²SCAN", "program": "our DFT code", "energy_above_hull_meV_per_atom": 98, "magnetic_order": "none"}, "notes_on_the_results": {"notes": ["The remaining notes are on the crystal's structure and ground state.", "The crystal lies 98 meV per atom above another structure of this formula, one from the Materials Project in space group P2_13."]}, "run_times": {"this_property": ["Our DFT code, r²SCAN single point with Bader charges (4 atoms, 4,608 k-points): 12 s on 16 vCPUs (AMD EPYC)."]}}